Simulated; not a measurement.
{"formula": "YMg2Pt2", "space_group": "I4/mmm", "property": "Bader charges", "method": {"name": "r²SCAN, with Bader's analysis of the density", "program": "our DFT code", "known_error": "In our tests on over 100 crystals, our DFT code's and VASP's mean charges of an element differed by 0.01 e in the median, and by about 0.3 e at most, in perchlorates, where our DFT code's match a calculation with all the electrons."}, "notes": ["A Bader charge is not an oxidation state: in a salt it's usually smaller, and in an alloy it also counts how the atoms share the space.", "Our own script averages the atoms' charges, and gives any maximum of the density on a bond between two like atoms of a non-metal or metalloid to those atoms.", "Electrons between the atoms, as in an electride, count as an atom's unless the density has a maximum there.", "The values leave out spin–orbit coupling."], "structure": {"cell": {"a": 3.991, "c": 12.442}, "sites": [["Y", "2a", 0, 0, 0], ["Mg", "4d", 0, 0.5, 0.25], ["Pt", "4e", 0, 0, 0.3928]], "relaxed_in": "r²SCAN", "starting_structure": "a calculated one from the Alexandria database"}, "values": {"mean_charges_e": {"Y": 1.86, "Mg": 1.52, "Pt": -2.45}, "mean_basin_volumes_Å3": {"Y": 15.9, "Mg": 6.2, "Pt": 35.5}}, "ground_state": {"method": "r²SCAN", "program": "our DFT code", "energy_above_hull_meV_per_atom": 53, "magnetic_order": "none"}, "run_times": {"this_property": ["Our DFT code, r²SCAN single point with Bader charges (5 atoms, 972 k-points): 13 s on 4 vCPUs (Intel Xeon)."]}}